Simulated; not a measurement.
{"formula": "EuGeN2", "space_group": "I-42d", "property": "band gap", "method": {"name": "HSE06, without phonons or spin–orbit coupling", "program": "our DFT code", "known_error": "In our tests on three rock-salt chalcogenides of divalent europium, HSE06's gap was 1 to 1.5 eV narrower than the measured one, and we have no test on its other compounds."}, "notes": ["The least direct gap is taken within one spin.", "With divalent europium this gap depends on the code: VASP's is usually about 0.3 eV narrower than our DFT code's.", "HSE06 with spin–orbit coupling isn't set up here for magnets.", "Coordinates of k are in the reciprocal axes of the conventional cell.", "The remaining notes are on the crystal's structure and ground state.", "r²SCAN can make the volume of a compound of divalent Eu 5% too small.", "r²SCAN puts europium's filled 4f states too high, so the real gap may be much wider than r²SCAN's.", "r²SCAN can choose the wrong magnetic order, or give one to a crystal that really has none."], "values": {"band_gap_eV": 2.26, "gap_type": "indirect", "valence_top_at": "zone-boundary point k = (0, 0, 1)", "conduction_bottom_at": "Γ", "least_direct_gap_eV": 2.41, "least_direct_gap_at": "Γ", "band_gap_with_spin_orbit_eV": null}, "structure": {"cell": {"a": 5.612, "c": 7.135}, "sites": [["Eu", "4a", 0, 0, 0], ["Ge", "4b", 0, 0, 0.5], ["N", "8d", 0.3457, 0.25, 0.125]], "relaxed_in": "r²SCAN", "starting_structure": "a calculated one from the Open Quantum Materials Database"}, "ground_state": {"method": "r²SCAN", "program": "our DFT code", "energy_above_hull_meV_per_atom": 42, "band_gap_eV": 0.57, "magnetic_order": "ferromagnetic"}, "notes_on_the_results": {"notes": ["Both edges belong to the majority spin."]}, "run_times": {"this_property": ["Our DFT code, HSE06 single point with band energies (8 atoms, 75 k-points, bands at 8 k-points, spin-polarised): 46 s on 16 vCPUs (Intel Xeon)."]}}